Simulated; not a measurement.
{"film": "amorphous InGaZnO₄ of low density (5.53 g/cm³)", "defect": "an oxygen vacancy", "method": "Plane-wave PAW DFT in VASP 6.6.1, with the potentials In_d, Ga_d_GW, Zn, O and H, at 450 eV, in a periodic amorphous cell of about 72 metal atoms, made self-consistent at the one k-point (¼, ¼, ¼). Each run begins with a rough one in PBEsol, which in a charged cell gives a BRMIX warning, as it starts from neutral atoms. Every run is a single point at a structure that r²SCAN relaxed in our DFT code, in a cell that a learned potential had quenched. A defect's structure is a minimum from a search about one site. It needn't be the lowest there, nor its charge the stable one. The cell has one defect for about 100 O, and a uniform background cancels any charge. Its O are matched to the perfect film's by the least movement, which also names any vacant site, and a distance from the defect is from the nearest of that site and its H. r²SCAN and LAK are meta-GGAs, and HSE06 is a screened hybrid. A hyperfine coupling, as ESR or ENDOR sees it, is between the cell's one unpaired electron and a nucleus, with the atoms at rest, scalar relativity and no spin–orbit coupling. It has an isotropic (Fermi contact) part and a dipolar one, and its principal values include both. The core's polarisation is included for O, and left out for the metals. The nuclear g-factors are 5.586 for ¹H, −0.758 for ¹⁷O, 1.231 for ¹¹⁵In, 1.344 for ⁶⁹Ga and 0.350 for ⁶⁷Zn, from PySCF's table. An atom's spin is that within its own sphere, so the atoms' spins add up to less than one, and H's small sphere holds only about 37% of a neutral H atom's. The spread is the share of the atoms over which the spin lies, by the participation ratio of their spins' sizes. The pattern's standard deviation is that in field of all the ESR lines together, resolved splittings included, from the couplings of all the cell's In, Ga and H, taken as those isotopes, over all directions, at a g of 2 and in a much greater field. It isn't one line's width, and where one nucleus gives most of it, ESR may see separate lines. In, Ga and Zn count as bonded to O within 2.65, 2.35 and 2.5 Å, and to H within 2.45, 2.2 and 2.25, and H to O within 1.3.", "film's_making": "The film is modelled by 8 cubic, periodic and stoichiometric cells of 168 atoms, with no surface and no hydrogen of their own. A learned potential cooled each from a melt, at 10 K/ps from 1,900 to 700 K, in a swollen box that it then released, which left it less dense, with wider voids. r²SCAN relaxed the cells to zero pressure, though a cube keeps a shear stress of about 1 GPa, and aged them: it put a vacancy (neutral, and +2) or a proton at each O, or a hydride beside each metal atom, relaxed, undid that and relaxed again, and kept any form that was over 0.04 eV lower with no O–O or metal–metal bond. A wider search can still find lower ones. A sputtered or ALD film isn't made so, and its structure may differ.", "known_errors": "Such a form is almost never the stable one, and many sites have none. Of about 2,100, 99% lay over the mean of the two neighbouring charges in HSE06, and a neutral H atom by 1.7 to 3.2 eV. In eight small radicals in r²SCAN, each element's largest principal values were on average within 3% of those of PySCF with all electrons. In another, whose spin lies in a p orbital of O, r²SCAN's isotropic part there was 50% too large, and HSE06's 4%. At a Zn with spin in its d shell, the core's term that is left out can exceed the isotropic coupling. In six defects' cells in r²SCAN, four k-points moved the largest isotropic coupling by at most 3%, though in three the gap closed, so a larger cell, which wasn't tried, might not hold the electron so. LAK's and HSE06's values are at r²SCAN's structure, and would differ at their own. No second code has repeated a film.", "lab_check": "Against the largest principal values at ten nuclei, of interstitial Zn in ZnSe, H in CaF₂, muonium in MgO and the radicals ZnH, GaO and InO, HSE06's median miss was 5%, with eight within 30%, which passes our bars of 15% and three quarters. r²SCAN's was 5%, and LAK's 6%. But the only Ga and In among them, in GaO and InO, were 46 and 68% too small in HSE06, 30 and 44% in r²SCAN, and 10 and 12% in LAK. We found no measured coupling of a vacancy, or in a film.", "series": "Hyperfine couplings: oxygen vacancies in amorphous InGaZnO₄ of low density (5.53 g/cm³)", "cell": {"name": "cell 2, site 81", "atoms_with_no_defect": "In24 Ga24 Zn24 O96", "side_Å": 12.94, "film's_density_g/cm³": 5.53}, "charge": "+1", "metals_about_the_vacant_site_in_the_perfect_film": "In2Ga", "atoms_within_4_Å_of_the_defect_or_described_below,_by_their_numbers_in_this_cell,_xyz_in_Å": "the vacant site: 0.00 0.00 0.00; In 6: -0.31 0.76 -1.69; In 15: -1.57 -1.47 -0.03; O 129: 1.61 -0.04 1.94; O 91: 1.43 -2.09 -0.44; O 136: -1.52 2.16 -0.74; O 123: -2.53 -0.18 1.33; Ga 35: 1.15 1.76 2.01; O 86: 1.35 1.95 -1.94; Ga 39: 0.88 -2.12 -2.20; Zn 62: -1.49 0.10 2.83; In 3: 2.92 -1.17 0.73; O 77: -0.66 1.97 2.48; O 122: 0.75 -0.57 -3.17; O 93: -0.93 -2.54 -1.92; O 151: -2.25 0.21 -2.54; O 163: 1.45 3.03 0.72; O 94: -1.03 -3.15 1.18; Zn 67: 0.79 -3.70 0.37; In 14: -1.85 3.20 1.09; Ga 41: -3.22 1.82 -1.42; In 10: -4.47 0.69 1.01; In 7: 1.61 1.67 -3.96", "electrons": "one more than O²⁻, OH⁻, H⁻ and H₂ need", "spin's_spread": {"r²SCAN": 0.052, "LAK": 0.05, "HSE06": 0.045}, "atom_with_the_most_spin_in_its_sphere": {"r²SCAN": "In 15", "LAK": "In 15", "HSE06": "In 15"}, "nuclei,_which_are_any_H_and_the_atoms_with_the_most_spin_or_contact_density": [{"nucleus": "¹¹⁵In of atom 15", "neighbours": "O at 2.11, 2.12, 2.13 and 2.26 Å; nearest metal In at 3.05 Å", "from_the_defect_Å": 2.15, "in_the_perfect_film": "O at 2.06, 2.10, 2.11, 2.17 and 2.23 Å; nearest metal Zn at 3.05 Å", "moved_from_there_Å": 0.33, "spin_in_s,_p_and_d": {"r²SCAN": "0.082 0.060 0.009", "LAK": "0.087 0.067 0.007", "HSE06": "0.094 0.061 0.010"}, "isotropic_coupling_MHz": {"r²SCAN": 2520, "LAK": 2474, "HSE06": 2629}, "principal_values_MHz": {"r²SCAN": [2454, 2456, 2649], "LAK": [2401, 2405, 2615], "HSE06": [2557, 2560, 2769]}}, {"nucleus": "¹¹⁵In of atom 6", "neighbours": "O at 2.06, 2.08, 2.18 and 2.25 Å; nearest metal In at 3.05 Å", "from_the_defect_Å": 1.88, "in_the_perfect_film": "O at 2.06, 2.11, 2.11, 2.17, 2.26 and 2.60 Å; nearest metal Ga at 3.02 Å", "moved_from_there_Å": 0.25, "spin_in_s,_p_and_d": {"r²SCAN": "0.053 0.061 0.012", "LAK": "0.055 0.068 0.010", "HSE06": "0.062 0.062 0.012"}, "isotropic_coupling_MHz": {"r²SCAN": 1601, "LAK": 1562, "HSE06": 1690}, "principal_values_MHz": {"r²SCAN": [1530, 1535, 1739], "LAK": [1485, 1490, 1712], "HSE06": [1613, 1618, 1838]}}, {"nucleus": "¹⁷O of atom 123", "neighbours_(and_how_many_O_each_metal_has)": "Zn at 1.85 Å (4 O), In at 2.11 Å (4 O), In at 2.15 Å (6 O)", "from_the_defect_Å": 2.87, "in_the_perfect_film": "Zn at 1.87 Å (4 O), In at 2.06 Å (5 O), In at 2.13 Å (6 O)", "moved_from_there_Å": 0.28, "spin_in_s,_p_and_d": {"r²SCAN": "0.007 0.062 0.000", "LAK": "0.007 0.065 0.000", "HSE06": "0.007 0.063 0.000"}, "isotropic_coupling_MHz": {"r²SCAN": -58.6, "LAK": -59.5, "HSE06": -58.7}, "principal_values_MHz": {"r²SCAN": [-46.3, -46.6, -82.7], "LAK": [-47.7, -48.0, -82.8], "HSE06": [-46.2, -46.5, -83.6]}}, {"nucleus": "¹⁷O of atom 93", "neighbours_(and_how_many_O_each_metal_has)": "Ga at 1.88 Å (4 O), Zn at 2.00 Å (4 O), Zn at 2.13 Å (4 O), In at 2.26 Å (4 O)", "from_the_defect_Å": 3.31, "in_the_perfect_film": "Ga at 1.85 Å (4 O), Zn at 1.93 Å (4 O), In at 2.11 Å (5 O), Zn at 2.41 Å (5 O)", "moved_from_there_Å": 0.63, "spin_in_s,_p_and_d": {"r²SCAN": "0.006 0.060 0.000", "LAK": "0.005 0.060 0.000", "HSE06": "0.006 0.060 0.000"}, "isotropic_coupling_MHz": {"r²SCAN": -48.2, "LAK": -49.8, "HSE06": -50.8}, "principal_values_MHz": {"r²SCAN": [-36.3, -36.4, -72.1], "LAK": [-38.4, -38.6, -72.3], "HSE06": [-38.6, -38.6, -75.2]}}, {"nucleus": "¹¹⁵In of atom 10", "neighbours": "O at 2.07, 2.10, 2.15, 2.16, 2.23 and 2.53 Å; nearest metal Ga at 2.96 Å", "from_the_defect_Å": 4.64, "in_the_perfect_film": "O at 2.07, 2.10, 2.13, 2.16, 2.21 and 2.49 Å; nearest metal Ga at 3.01 Å", "moved_from_there_Å": 0.08, "spin_in_s,_p_and_d": {"r²SCAN": "0.002 0.001 0.001", "LAK": "0.002 0.001 0.001", "HSE06": "0.002 0.001 0.001"}, "isotropic_coupling_MHz": {"r²SCAN": 75.2, "LAK": 60.9, "HSE06": 66.5}, "principal_values_MHz": {"r²SCAN": [72.4, 73.2, 79.9], "LAK": [58.1, 58.7, 65.8], "HSE06": [63.9, 64.4, 71.3]}}, {"nucleus": "¹¹⁵In of atom 7", "neighbours": "O at 2.05, 2.06, 2.19, 2.26, 2.30 and 2.52 Å; nearest metal In at 3.10 Å", "from_the_defect_Å": 4.59, "in_the_perfect_film": "O at 2.01, 2.05, 2.17, 2.23 and 2.35 Å; nearest metal In at 3.07 Å", "moved_from_there_Å": 0.18, "spin_in_s,_p_and_d": {"r²SCAN": "0.001 0.000 0.000", "LAK": "0.001 0.000 0.000", "HSE06": "0.001 0.000 0.000"}, "isotropic_coupling_MHz": {"r²SCAN": 33.1, "LAK": 26.1, "HSE06": 27.3}, "principal_values_MHz": {"r²SCAN": [32.6, 33.0, 33.7], "LAK": [25.6, 26.0, 26.8], "HSE06": [26.8, 27.1, 27.9]}}], "ESR_pattern's_standard_deviation_mT": {"whole": {"r²SCAN": 306.8, "LAK": 300.7, "HSE06": 321.1}, "without_the_nucleus_that_adds_most": {"r²SCAN": 164.9, "LAK": 160.8, "HSE06": 173.9}}, "run_times": ["r²SCAN single point with spin, and hyperfine couplings, in VASP (167 atoms): 4,276 s on 16 vCPUs (AMD EPYC).", "LAK single point with spin, and hyperfine couplings, in VASP (167 atoms): 2,960 s on 16 vCPUs (AMD EPYC).", "HSE06 single point with spin, and hyperfine couplings, in VASP (167 atoms): 4,040 s on 32 vCPUs (AMD EPYC)."]}